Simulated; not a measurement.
{"material": "Al0.67Sc0.33N with Ga on 8.33% of the cation sites, as a (0001) film at -1% biaxial strain", "series": ["Al0.67Sc0.33N with 4 X on cation sites, in a cell of 48 formula units, as a film at -1% strain: the element X changes", "Al0.67Sc0.33N with 4 Ga on cation sites, in a cell of 48 formula units, as a film: the strain changes", "Al0.67Sc0.33N with n Ga on cation sites, in a cell of 48 formula units, as a film at -1% strain: the number n changes"], "method": "Plane-wave PAW DFT in our DFT code, with static nuclei, in a neutral periodic cell of 48 formula units, Al28Sc16Ga4N48. Structures were searched with the learned potential PET-MAD, which also proposed the steps, and relaxed on r²SCAN+rVV10's forces at the k-point (¼, ¼, ¼). Values in r²SCAN, PBEsol and LDA are each relaxed again in that functional, on its own lattice, and HSE06's are single points on the r²SCAN+rVV10 structures. Energies, gaps and charges are taken on four k-points that include Γ, after a search for lower electronic states, which also tries spin in the main method, and in the others if the gap is narrow. A gap is between the last filled and the first empty level there, a defect's included. The smooth cutoff is centred at 570 eV, or 510 eV in HSE06. The film is a bulk cell with no surfaces, whose plane is held at this strain from the same composition's stress-free wurtzite phase (positive is tensile). Its height is free. The cations are in one fixed quasi-random arrangement. Coordinations are Hoppe's effective ones, with their weighted bond lengths. The dopants' and vacancies' sites aren't searched again in the reversed state, so it can differ in energy. Uniform reversal is a climbing elastic band on which the columns of atoms along c are held in step. The atoms are otherwise free. A barrier is its top over the starting state. That top wasn't tested for a second unstable direction, so a lower way may lie beside it. The polarisation is half the charge that a reversal moves along c, by Berry phases. Those phases, and the images' and the reversed state's energies, are at (¼, ¼, ¼). The steepest slope is the field along c at which the band's own path would run downhill throughout. Nothing is relaxed in a field, so it only estimates the intrinsic coercive field. Real films switch by nuclei and moving walls, at lower fields. The free path holds no atoms, and its barrier depends on the cell's size. It was searched with PET-MAD, on which its way between the saddles rests. The other methods have only the saddle that is highest in the main one.", "known_errors": ["The checks against measurements give mean differences, for r²SCAN+rVV10 unless another method is named. Our marks were set beforehand. A value's is in brackets, and changes between compositions or stresses have to be within 50% of their size, with 80% going the right way.", "The polarisation, against the remanent one of AlScN, AlBN, AlYN, AlGdN, GaScN and ZnMgO films: 7% off on 15 values (mark 10%); the changes are 37% off; 6 of 6 go the right way. This met our marks.", "The steepest slope of a uniform reversal's energy against its polarisation, in stress-free cells, against alloy films' coercive fields: 4.0 times as large on 9 values (mark 50%). This missed our marks. In clamped AlScN it's 6 times. Films switch by nuclei and moving walls.", "That slope's relative changes, against those of coercive fields: the changes are 39% off; 12 of 14 go the right way. This met our marks.", "Barriers have no measured values. Other dopants weren't checked, nor the effects of vacancies.", "VASP's r²SCAN+rVV10 differs by 1% on 6 barriers (of 228 meV per formula unit on average).", "In undoped crystals, on 24 barriers (of 409 meV per formula unit on average), the differences from the RPA are 3% for r²SCAN+rVV10, 4% for r²SCAN, 8% for PBEsol, 4% for LDA and 2% for HSE06.", "The free path is searched twice, the second time harder, and the lower sound one is kept. ", "Our DFT code warns that the Berry phases' mesh is coarse, but 2×2×4 k-points changed 7 polarisations by 0.2% at most.", "Another quasi-random arrangement of the dopants changed 12 uniform barriers by 4% on average, and 19 meV per formula unit at most."], "starting_state": {"r²SCAN+rVV10": {"a_A": 3.233, "c_A": 5.082, "c_over_a": 1.572, "mean_u": 0.3883, "least_and_most_buckling_of_a_column_A": [0.39, 0.67], "volume_per_cation_site_A3": 23.01, "by_element": {"Al": {"coordination": 4.0, "bond_A": 1.9, "bader_charge_e": 2.49}, "Sc": {"coordination": 4.0, "bond_A": 2.066, "bader_charge_e": 1.88}, "Ga": {"coordination": 4.0, "bond_A": 1.952, "bader_charge_e": 1.63}, "N": {"coordination": 3.8, "bond_A": 1.944, "bader_charge_e": -2.22}}, "mean_stress_in_the_plane_GPa": -3.1}, "gap_eV": {"r²SCAN+rVV10": 3.88, "HSE06": 4.8}}, "uniform_reversal": {"by the layered hexagonal structure": {"motion": "Each buckled layer flattens, and buckles the other way.", "barrier_meV_per_formula_unit": {"r²SCAN+rVV10": 314.2, "r²SCAN": 324.6, "PBEsol": 272.9, "LDA": 268.0, "HSE06": 313.8}, "polarisation_uC_per_cm2": {"r²SCAN+rVV10": 117.9, "r²SCAN": 118.3, "PBEsol": 116.9, "LDA": 117.7}, "steepest_slope_as_a_field_there_and_back_MV_per_cm": {"r²SCAN+rVV10": [26.9, 27.0], "r²SCAN": [27.2, 27.4], "PBEsol": [23.9, 24.1], "LDA": [24.4, 24.5]}, "reversed_state's_energy_meV_per_formula_unit": {"r²SCAN+rVV10": 1.7, "r²SCAN": 1.7, "PBEsol": 1.7, "LDA": 1.8}, "r²SCAN+rVV10": {"anions'_mean_travel_against_the_cations_A": 1.136, "effective_charge_of_an_anion_over_that_travel_e": -2.98, "images": {"charge_switched_uC_per_cm2": [0.0, 7.3, 18.6, 35.5, 58.4, 87.0, 118.5, 149.8, 178.5, 201.2, 217.7, 228.8, 235.9], "energy_meV_per_formula_unit": [0.0, 13.2, 53.5, 118.4, 200.9, 280.5, 313.8, 281.0, 201.1, 119.2, 55.4, 15.2, 1.7], "largest_force_left_eV_per_A": 0.03}}, "top": {"r²SCAN+rVV10": {"a_A": 3.233, "c_A": 4.577, "c_over_a": 1.416, "mean_u": 0.5006, "least_and_most_buckling_of_a_column_A": [-0.01, 0.0], "volume_per_cation_site_A3": 20.72, "by_element": {"Al": {"coordination": 3.4, "bond_A": 1.832, "bader_charge_e": 2.52}, "Sc": {"coordination": 4.2, "bond_A": 2.026, "bader_charge_e": 1.85}, "Ga": {"coordination": 3.2, "bond_A": 1.848, "bader_charge_e": 1.68}, "N": {"coordination": 3.4, "bond_A": 1.882, "bader_charge_e": -2.22}}, "mean_stress_in_the_plane_GPa": -31.6}, "gap_eV": {"r²SCAN+rVV10": 1.9, "HSE06": 2.67}}}}, "lowest_free_path_found": {"search": "PET-MAD relaxed 10 paths, towards 1 reversed state. The one that was kept, by its r²SCAN+rVV10 top, began as the route by the layered hexagonal structure, taken by single columns. It has 19 high summits in PET-MAD, of which r²SCAN+rVV10 refined 2.", "barrier_meV_per_formula_unit": {"r²SCAN+rVV10": 73.3, "r²SCAN": 69.8, "PBEsol": 70.5, "LDA": 73.7, "HSE06": 68.5}, "r²SCAN+rVV10": {"barrier_eV_per_cell": 3.52, "barrier_over_the_lowest_uniform_one": 0.23, "columns_at_the_top": {"under a fifth of the way": 8, "on their way": 1, "over four fifths of the way": 15}}, "top": {"r²SCAN+rVV10": {"a_A": 3.233, "c_A": 5.158, "c_over_a": 1.595, "mean_u": 0.5316, "least_and_most_buckling_of_a_column_A": [-0.7, 0.67], "volume_per_cation_site_A3": 23.35, "by_element": {"Al": {"coordination": 3.9, "bond_A": 1.89, "bader_charge_e": 2.5}, "Sc": {"coordination": 4.0, "bond_A": 2.066, "bader_charge_e": 1.88}, "Ga": {"coordination": 4.0, "bond_A": 1.948, "bader_charge_e": 1.64}, "N": {"coordination": 3.7, "bond_A": 1.936, "bader_charge_e": -2.22}}, "mean_stress_in_the_plane_GPa": -3.8}, "gap_eV": {"r²SCAN+rVV10": 3.37, "HSE06": 4.15}}}, "changes": {"from": "Al0.67Sc0.33N with Ga on 8.33% of the cation sites, as a (0001) film at 0% biaxial strain", "the barrier to uniform reversal by the layered hexagonal structure, in meV per formula unit": {"r²SCAN+rVV10": 69.4, "r²SCAN": 68.6, "PBEsol": 67.2, "LDA": 69.2, "HSE06": 68.6, "methods_agree_on_the_sign": "yes"}, "the barrier on the lowest free path found, in meV per formula unit": {"r²SCAN+rVV10": 5.7, "r²SCAN": 4.9, "PBEsol": 5.5, "LDA": 7.2, "HSE06": 4.6, "methods_agree_on_the_sign": "yes"}, "the polarisation that reverses by the layered hexagonal structure, in μC/cm²": {"r²SCAN+rVV10": 6.4, "r²SCAN": 6.1, "PBEsol": 6.9, "LDA": 7.3, "methods_agree_on_the_sign": "yes"}}, "r²SCAN+rVV10_structure_at_the_top_by_the_layered_hexagonal_structure": {"cell_A": [[9.7, 0.0, 0.0], [0.0, 11.201, 0.0], [0.0, 0.0, 9.154]], "fractional_positions": {"Al": "0.0009 0.0164 0.9700; 0.1614 0.2493 0.9722; 0.9981 0.1621 0.2352; 0.9934 0.0054 0.4731; 0.1591 0.2483 0.4714; 0.9920 0.1685 0.7086; 0.1633 0.9275 0.2268; 0.9899 0.4994 0.4717; 0.9934 0.6695 0.7173; 0.1604 0.9226 0.7160; 0.3326 0.1655 0.2232; 0.5007 0.4061 0.2317; 0.5058 0.2459 0.4762; 0.3339 0.4965 0.9720; 0.5021 0.7400 0.9663; 0.5043 0.9191 0.2276; 0.5093 0.7493 0.4771; 0.5080 0.9134 0.7164; 0.8351 0.2461 0.9769; 0.6662 0.1609 0.2286; 0.6726 0.9981 0.4738; 0.8288 0.2472 0.4682; 0.6725 0.1611 0.7191; 0.8373 0.9256 0.2252; 0.6721 0.4999 0.4716; 0.8308 0.7547 0.4743; 0.6769 0.6704 0.7159; 0.8384 0.9214 0.7176", "Sc": "0.1628 0.4104 0.2240; 0.9984 0.4955 0.9646; 0.1658 0.7578 0.9703; 0.1572 0.7536 0.4707; 0.3357 0.9964 0.9723; 0.5025 0.2513 0.9762; 0.3395 0.0011 0.4715; 0.3278 0.1680 0.7221; 0.5110 0.4168 0.7203; 0.3365 0.6661 0.2230; 0.3332 0.4914 0.4742; 0.3339 0.6706 0.7206; 0.6688 0.9975 0.9711; 0.8291 0.4101 0.2252; 0.8322 0.7579 0.9681; 0.6699 0.6667 0.2267", "Ga": "0.1576 0.4154 0.7161; 0.9987 0.6767 0.2187; 0.8342 0.4118 0.7175; 0.6663 0.4987 0.9755", "N": "0.9991 0.0033 0.2279; 0.1643 0.2322 0.2294; 0.9941 0.1677 0.4732; 0.1464 0.4110 0.4633; 0.9993 0.0069 0.7158; 0.1479 0.2525 0.7153; 0.9988 0.1757 0.9713; 0.1784 0.4093 0.9787; 0.9952 0.5143 0.2188; 0.1613 0.7643 0.2226; 0.9825 0.6604 0.4854; 0.1548 0.9297 0.4700; 0.9957 0.5034 0.7195; 0.1526 0.7600 0.7186; 0.9993 0.6668 0.9520; 0.1529 0.9313 0.9734; 0.3379 0.0006 0.2253; 0.5004 0.2426 0.2259; 0.3327 0.1816 0.4761; 0.5164 0.4068 0.4791; 0.3361 0.9855 0.7199; 0.5137 0.2401 0.7256; 0.3210 0.1714 0.9700; 0.4982 0.4258 0.9724; 0.3438 0.4885 0.2305; 0.5022 0.7616 0.2272; 0.3432 0.6722 0.4733; 0.5173 0.9108 0.4764; 0.3245 0.4929 0.7165; 0.5170 0.7514 0.7167; 0.3411 0.6581 0.9704; 0.5023 0.8972 0.9682; 0.6678 0.9983 0.2258; 0.8323 0.2326 0.2314; 0.6663 0.1610 0.4704; 0.8324 0.4112 0.4665; 0.6710 0.9988 0.7197; 0.8298 0.2463 0.7140; 0.6782 0.1693 0.9775; 0.8218 0.4053 0.9768; 0.6531 0.4917 0.2389; 0.8408 0.7659 0.2241; 0.6718 0.6665 0.4704; 0.8355 0.9186 0.4752; 0.6834 0.5111 0.7083; 0.8334 0.7584 0.7192; 0.6612 0.6608 0.9719; 0.8503 0.9305 0.9687"}}, "run_times": ["one route's r²SCAN+rVV10 relaxations and elastic bands in our DFT code, with starts and steps from PET-MAD (96 atoms): 1,309 s on 8 vCPUs (Intel Xeon).", "a search for paths with PET-MAD, and its r²SCAN+rVV10 saddles in our DFT code, 2 runs (96 atoms): 2,879 to 6,452 s each on 16 vCPUs (Intel Xeon).", "r²SCAN+rVV10 single points in our DFT code, with a search for lower electronic states and Bader charges (96 atoms): 504 s on 8 vCPUs (AMD EPYC).", "the phases, bands and saddle relaxed again in r²SCAN, in our DFT code, with steps from PET-MAD (96 atoms): 973 s on 8 vCPUs (Intel Xeon).", "r²SCAN single points in our DFT code, with a search for lower electronic states (96 atoms): 182 s on 8 vCPUs (AMD EPYC).", "the phases, bands and saddle relaxed again in PBEsol, in our DFT code, with steps from PET-MAD (96 atoms): 472 s on 8 vCPUs (Intel Xeon).", "PBEsol single points in our DFT code, with a search for lower electronic states (96 atoms): 177 s on 8 vCPUs (Intel Xeon).", "the phases, bands and saddle relaxed again in LDA, in our DFT code, with steps from PET-MAD (96 atoms): 1,007 s on 8 vCPUs (Intel Xeon).", "LDA single points in our DFT code, with a search for lower electronic states (96 atoms): 143 s on 8 vCPUs (Intel Xeon).", "HSE06 single points in our DFT code, with a search for lower electronic states (96 atoms): 766 s on 16 vCPUs (Intel Xeon).", "r²SCAN+rVV10 single points in our DFT code, with a search for lower electronic states and Berry phases (96 atoms): 320 s on 8 vCPUs (AMD EPYC).", "r²SCAN single points in our DFT code, with a search for lower electronic states and Berry phases (96 atoms): 317 s on 8 vCPUs (AMD EPYC).", "PBEsol single points in our DFT code, with a search for lower electronic states and Berry phases (96 atoms): 331 s on 8 vCPUs (Intel Xeon).", "LDA single points in our DFT code, with a search for lower electronic states and Berry phases (96 atoms): 168 s on 8 vCPUs (Intel Xeon)."]}